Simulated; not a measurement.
{"step": "CHCHC* → CHC* + CH*", "covered_by": "O*, 8 in the cell, or 7.9 a nm²", "face": "Rh(111)", "about": "Part of a network of reactions for the thermal atomic layer deposition of Rh on itself. The slab was cut from the crystal at rev-vdW-DF2's lattice (a = 3.811 Å), and is 6.6 Å thick, with its lowest 50% of atoms held. In rev-vdW-DF2's tests of this slab with Cl, CO and an adatom, a finer k-mesh than the energies' moved an energy of adsorption by up to 0.01 eV (0.6%), a wider cell (where the site was the same) by 0.04 eV (2.1%), and more held layers by 0.06 eV (3.0%), where the percentages are of those energies' mean size. The clean slab has no moment in rev-vdW-DF2, but r²SCAN+rVV10 has a magnetic state that is 3 meV an atom lower, which isn't used.", "method": "Plane-wave PAW DFT in our DFT code. rev-vdW-DF2 made the structures and vibrations, from starts that learned potentials proposed, and r²SCAN+rVV10, optB88-vdW and RPBE are single points on those structures. optB88-vdW is close kin to rev-vdW-DF2, so their agreement shows little. RPBE has no dispersion, so it binds large fragments too weakly, to the slab and to each other. A star marks what is adsorbed. Energies are electronic, with no zero-point energy unless they say so. PET-MAD ran with D3 dispersion. The slab is Rh64, with its lowest 32 atoms held, in a cell of 1.01 nm² by 22.5 Å, with a dipole correction. Its k-mesh is 2×2 shifted for structures and 3×3 shifted for energies, which are extrapolated from a Gaussian smearing of 0.2 eV. Each energy had a search for lower electronic states. rev-vdW-DF2's also tested for a magnet, and the other methods have spin only where it found one. In a bond or a structure the slab's atoms are marked (s) and the layer's (l), and z is from the slab's highest atom under the layer alone. Atoms count as bonded within 1.22 times the sum of their covalent radii plus 0.1 Å, and hollows of different stacking aren't told apart. Wavenumbers are with the slab held still, so by the reduced mass the stretch of a bond to one of its atoms is too low, by up to about half where that atom is much the lighter. The layer is held still too, so the stretch of a heavy atom's bond to one of its light atoms can be several times too low. The layer's copies are spectators, and whatever the equation names is added to them. Every structure has that same count, which stay whole on the slab but are arranged anew, and its energy is taken against the layer alone, as its own search arranged it, which needn't be the lowest way. What is added can squeeze the spectators into the rest of a small cell, which can cost more than on a wide face at this coverage. Only a metal atom that is added, bare or in a complex, may bond to spectators, and not if one of its ligands is their like. Any other bond to one counts as another species, and so as another step. Whether such a layer would form, or last at a process's temperature, isn't tested here. Each reactant and product is at its lowest found, in a cell of its own with the whole layer.", "the_layer_alone_in_rev-vdW-DF2": {"copies_by_their_bonds": {"O to 3 Rh": 8}}, "search": "The learned potential PET-MAD began 18 scans and 40 guesses with the bonds half made, tried tops in 64 further arrangements of the spectators, and refined the lowest. DFT tried 3 of its lowest paths, and a lower one may exist. Moves between sites, of the spectators too, are taken to be faster than the step.", "known_errors": ["Against 15 barriers of small molecules on Ru, Rh, Ir and NiAl, derived from measurements (three are those of functionals that match molecular beams, one of them RPBE), the mean absolute error was 0.41 eV (46% of the mean size) in rev-vdW-DF2, 0.50 (55%) in r²SCAN+rVV10, 0.35 (39%) in optB88-vdW and 0.16 (18%) in RPBE. On average rev-vdW-DF2 put the 7 from the gas 0.56 eV (77%) too low, the 5 splittings on the surface 0.29 eV (31%) too low and the 3 recombinations 0.28 eV (22%) too high. In rev-vdW-DF2, 29 differences between them of over 0.2 eV (0.87 on average) were 58% off, and 86% had the right sign. So rev-vdW-DF2 missed our pass mark (0.2 eV and 25%, with differences under 50% off and 85% right in sign). RPBE met it. Trends between faces are barely tested. No measured case had a halogen, a precursor or a large ligand, or was on Mo or a silicide.", "That check is of clean faces. Among spectators only two values were checked, water's binding among O on Ru and CO's barrier to burning among O on Rh (with 0.44 of a layer, against the measured 0.5), and the mean absolute error was 0.18 eV (20% of the mean size) in rev-vdW-DF2, 0.33 (37%) in r²SCAN+rVV10, 0.18 (21%) in optB88-vdW and 0.27 (30%) in RPBE. These are too few for a pass.", "A lower arrangement may exist. A fragment that is no step's reactant has seldom had such a start.", "Of 161 random states and tops on covered faces, a search twice as long from another seed found one lower by over 0.1 eV for 29 (18%), by 1.12 eV at most, and only a higher one for 25. It found one for 1 of the 2 that had none.", "In 14 random cases with no spin in the narrower cells, VASP's r²SCAN+rVV10 gave the saddles' heights over their two ends within 0.008 eV of this program's on average (1.0% of their mean size), and 0.04 eV at worst."], "outcome": "The top is a saddle that was converged on DFT's forces, with a negative curvature along its mode. DFT relaxations from its two sides gave the structures before and after it. Those could stop at 0.05 eV/Å, so either may be a shelf and no true minimum.", "top_above_the_reactants_eV": {"covered": {"rev-vdW-DF2": 1.47, "r²SCAN+rVV10": 1.53, "optB88-vdW": 1.51, "RPBE": 1.53, "range": "0.06 eV, 4% of their mean size (0.06 eV without RPBE)"}, "clean": {"rev-vdW-DF2": 1.14, "r²SCAN+rVV10": 1.19, "optB88-vdW": 1.17, "RPBE": 1.18}}, "top_above_the_products_eV": {"covered": {"rev-vdW-DF2": 1.01, "r²SCAN+rVV10": 1.16, "optB88-vdW": 1.01, "RPBE": 1.05, "range": "0.15 eV, 14% of their mean size (0.15 eV without RPBE)"}, "clean": {"rev-vdW-DF2": 1.21, "r²SCAN+rVV10": 1.35, "optB88-vdW": 1.17, "RPBE": 1.19}}, "reaction_energy_eV": {"covered": {"rev-vdW-DF2": 0.46, "r²SCAN+rVV10": 0.37, "optB88-vdW": 0.49, "RPBE": 0.48, "range": "0.12 eV, 27% of their mean size (0.12 eV without RPBE)", "signs": "agree"}, "clean": {"rev-vdW-DF2": -0.07, "r²SCAN+rVV10": -0.16, "optB88-vdW": 0.0, "RPBE": -0.01}}, "rise_of_the_top_from_the_clean_face_eV": {"rev-vdW-DF2": 2.0, "r²SCAN+rVV10": 2.02, "optB88-vdW": 2.03, "RPBE": 2.14, "range": "0.14 eV, 7% of their mean size (0.03 eV without RPBE)", "signs": "agree"}, "rates": {"about": "By transition-state theory, at kT/h over the highest in free energy of the top and the two sides, with no tunnelling, diffusion or count of equivalent paths. Where two fragments meet, a constant is per site, and is to be multiplied by both coverages. The adsorbate's atoms vibrate harmonically on a rigid slab, with imaginary modes and those under 50 cm⁻¹ raised to that, which understates the entropy of what is loosely bound. They leave out the layer's own vibrations and the entropy of its arrangements.", "°C": [200, 300, 400], "forward": {"rev-vdW-DF2_zero_point_change_to_the_top_eV": -0.11, "rev-vdW-DF2_prefactor_over_the_top_at_300_°C_per_s": "1.1e+13", "log10_rate_constant_per_s": {"rev-vdW-DF2": [-1.5, 1.1, 3.0], "r²SCAN+rVV10": [-2.1, 0.6, 2.5], "optB88-vdW": [-1.9, 0.8, 2.7], "RPBE": [-2.1, 0.6, 2.5], "range": [0.6, 0.5, 0.5], "range_without_RPBE": [0.6, 0.5, 0.5]}}, "backward": {"rev-vdW-DF2_zero_point_change_to_the_top_eV": -0.02, "rev-vdW-DF2_prefactor_over_the_top_at_300_°C_per_s": "4.7e+12", "log10_rate_constant_per_s": {"rev-vdW-DF2": [2.1, 4.0, 5.3], "r²SCAN+rVV10": [0.6, 2.7, 4.2], "optB88-vdW": [2.1, 3.9, 5.3], "RPBE": [1.7, 3.6, 5.0], "range": [1.5, 1.3, 1.1], "range_without_RPBE": [1.5, 1.3, 1.1]}}}, "in_rev-vdW-DF2": {"apart": {"CHCHC*": "C to 3 Rh; C to 1 Rh; C to 2 Rh", "CH*": "C to 3 Rh", "CHC*": "C to 3 Rh; C to 2 Rh"}, "along_the_path": {"before": {"eV_against_the_top_on_the_structures_mesh": -1.38, "parting_C2–C4_Å": 1.42, "bonded": "C to 3 Rh; C to 1 Rh; C to 2 Rh"}, "top": {"eV_against_the_top_on_the_structures_mesh": 0.0, "parting_C2–C4_Å": 2.04, "bonded": "C to 3 Rh (×2); C to 1 Rh"}, "after": {"eV_against_the_top_on_the_structures_mesh": -0.74, "parting_C2–C4_Å": 3.2, "bonded": "C to 3 Rh (×3)"}}, "at_the_top": {"bonds_to_the_slab_Å": {"C1–Rh(s)": [1.99, 2.0, 2.12], "C2–Rh(s)": [2.1], "C4–Rh(s)": [1.97, 2.04, 2.05]}, "own_bonds_Å": {"C1–C2": 1.34, "C2–H3": 1.09, "C4–H5": 1.1}, "bader_charge_e": -0.43, "bader_charges_e": {"C1": -0.25, "C2": -0.15, "H3": 0.16, "C4": -0.31, "H5": 0.13}, "work_function_eV": {"the_layer_alone": 6.42, "with_it": 5.72}, "wavenumbers_cm-1": "457i 261 299 377 400 444 480 531 600 687 857 928 1390 3010 3154", "to_the_nearest_spectators_Å": ["C1–O(l) 3.06", "C4–O(l) 3.07", "C4–O(l) 3.13"], "structure_Å": "C1 0.00 0.00 1.24; C2 0.01 1.11 1.98; H3 -0.46 1.53 2.87; C4 1.41 2.43 1.30; H5 1.57 2.74 2.34; Rh(s) -1.31 -0.71 -0.09; Rh(s) 0.04 1.69 -0.04; Rh(s) 1.38 -0.69 -0.04; Rh(s) 2.73 1.71 0.02; Rh(s) 1.39 3.99 -0.01; O(l) 2.73 -1.39 1.24; O(l) 4.09 0.94 1.24; O(l) 1.42 5.57 1.23"}}, "run_times": ["a search for a fragment's layers with the learned potential PET-MAD (84 atoms): 712 s on 16 vCPUs (AMD EPYC).", "anneals by molecular dynamics, and relaxations with a learned potential, and not DFT (72 atoms): 113 s on one shared H100.", "relaxations with a learned potential, and not DFT (72 atoms): 1 s on one shared H100.", "rev-vdW-DF2 relaxation of a slab in our DFT code, 5 runs (72 atoms): 29 to 140 s each on 16 vCPUs (AMD EPYC, Intel Xeon).", "rev-vdW-DF2 single point on a slab in our DFT code, with a search for lower electronic states, 3 runs (72 to 77 atoms): 22 to 493 s each on 16 vCPUs (AMD EPYC, Intel Xeon).", "a search for a fragment's poses with the learned potential PET-MAD (69 atoms): 176 s on 16 vCPUs (AMD EPYC).", "a search for a step's saddles with the learned potential PET-MAD, 2 runs (69 to 77 atoms): 501 to 747 s each on 16 vCPUs (AMD EPYC, Intel Xeon).", "a search for a fragment's poses among spectators with the learned potential PET-MAD (77 atoms): 274 s on 16 vCPUs (Intel Xeon).", "rev-vdW-DF2 search for a saddle and its ends in our DFT code, with the learned potential PET-MAD choosing the steps (77 atoms): 701 s on 16 vCPUs (AMD EPYC).", "r²SCAN+rVV10 single point on a slab in our DFT code, with a search for lower electronic states, 2 runs (72 to 77 atoms): 107 to 241 s each on 16 vCPUs (AMD EPYC, Intel Xeon).", "optB88-vdW single point on a slab in our DFT code, with a search for lower electronic states, 2 runs (72 to 77 atoms): 33 to 49 s each on 16 vCPUs (AMD EPYC).", "RPBE single point on a slab in our DFT code, with a search for lower electronic states, 2 runs (72 to 77 atoms): 30 to 48 s each on 16 vCPUs (AMD EPYC).", "rev-vdW-DF2 force constants of an adsorbate by finite differences in our DFT code (77 atoms): 374 s on 16 vCPUs (AMD EPYC)."]}